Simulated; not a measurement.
{"formula": "DyHI2", "space_group": "R3m", "property": "effective masses", "method": {"name": "r²SCAN+rVV10 without spin–orbit coupling or phonons, as the bare bands' conductivity masses, averaged over each edge's carriers at 300 K", "program": "Our DFT code and BoltzTraP2 26.3.1", "known_error": "We have no test with 4f electrons in the core, and in our tests against HSE06 with spin–orbit coupling, r²SCAN's mean masses were 8% off for the electrons of 12 semiconductors and 13% off for the holes of nine, which were mostly too light."}, "notes": ["A carrier's mass is the harmonic mean over directions.", "The distance to the next band is the least at one k-point, among the states within 0.1 eV of the edge.", "Spin–orbit coupling on its heavy atoms can change the masses markedly.", "Real 4f levels, which are left out, can lie within the gap, and then take the place of a band edge.", "Coordinates of k are in the reciprocal axes of the conventional cell.", "The remaining notes are on the crystal's structure and ground state.", "Dy is calculated as trivalent, with its 4f electrons held in the core, so their moment and levels are left out. Its PAW file is pslibrary's, regenerated with an added f projector that was set by agreement with VASP.", "The gap in r²SCAN+rVV10 is usually too narrow, but the 4f levels that are left out, above all Pr's and Tb's, can really lie inside a wide gap, and make the real one narrower still.", "With spin–orbit coupling a gap in r²SCAN+rVV10 is usually too narrow, so it needn't be nearer the real one than the gap without.", "The ground state's values with spin–orbit coupling are our DFT code's without it, plus the changes that VASP finds in r²SCAN, since our DFT code can't add it with our PAW files that hold 4f electrons in the core."], "caution": "The crystal's structure or ground state is in some doubt; see the notes after the results.", "structure": {"cell": {"a": 3.969, "c": 23.123}, "sites": [["Dy", "3a", 0, 0, 0], ["H", "3a", 0, 0, 0.3333], ["I", "3a", 0, 0, 0.5756], ["I", "3a", 0, 0, 0.7576]], "relaxed_in": "r²SCAN+rVV10", "starting_structure": "a calculated one from the Alexandria database"}, "values": {"electron_mass_mₑ": 0.77, "electron_masses_by_direction_mₑ": {"in the ab plane": 1.2, "along c": 0.46}, "electron_density_of_states_mass_mₑ": 3.8, "effective_density_of_conduction_states_at_300_K_per_cm3": 1.9e+20, "conduction_bottom_at": "near k = (0.13, 0.13, 0)", "distance_to_the_next_conduction_band_eV": 0.59, "hole_mass_mₑ": 1.1, "hole_masses_by_direction_mₑ": {"in the ab plane": 1.3, "along c": 0.77}, "hole_density_of_states_mass_mₑ": 1.8, "effective_density_of_valence_states_at_300_K_per_cm3": 6e+19, "valence_top_at": "near k = (0.02, 0.02, 1.5)", "distance_to_the_next_valence_band_eV": 0.34}, "ground_state": {"method": "r²SCAN+rVV10", "program": "our DFT code", "energy_above_hull_meV_per_atom": 0, "magnetic_order_without_4f_moments": "none"}, "notes_on_the_results": {"notes": ["The conduction band comes within 0.02 eV of its bottom at a point near k = (0.13, 0.13, 0) too.", "The remaining notes are on the crystal's structure and ground state.", "The crystal's relaxation began in space group Cm with 4 atoms in the primitive cell, and ended within 0.03 Å of the higher symmetry of space group R3m.", "The ground state's band edges weren't searched for again with spin–orbit coupling, so its gap with that may be too wide."]}, "run_times": {"this_property": ["Our DFT code, r²SCAN+rVV10 single point with band energies, 6 runs (4 atoms, 100 k-points): from 14 s (bands at 2 k-points) to 43 s (bands at 281 k-points) on 4 vCPUs (Intel Xeon), summing to 2.5 min.", "BoltzTraP2, band interpolation and Boltzmann transport (4 atoms, 6 bands, 642 irreducible k-points): 14 s on 4 vCPUs (AMD EPYC).", "Together these used 11 vCPU-minutes."]}}